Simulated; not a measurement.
{"formula": "Zr4GaGe7", "space_group": "I-4m2", "property": "optical response and colour of a metal", "method": {"name": "r²SCAN", "program": "dft", "known_error": "In our tests on 21 metals, its reflectance near 633 nm missed the measured one by 4 percentage points in the median, but by 19 to 28 in copper, TiN and AuAl₂, and in an earlier test by 38 in VN."}, "notes": ["The spectrum is that of independent particles, without local fields or spin–orbit coupling. The free electrons' damping isn't calculated, but taken as 0.1 eV. The transitions between bands are smeared by 0.1 eV, and their lifetimes, which would smooth peaks and dips, are left out.", "A reflectance is a flat surface's at normal incidence, and the colour is that of its mirror reflection in daylight. They and ε are means over polarisations. The film is free-standing and has that mean ε, and the sunlight is AM1.5G. The sphere is far smaller than the wavelength, and a value for a range is a mean over photon energy.", "The lowest plasmon is taken as the first energy at which ε₁ rises through zero with an ε₂ under 2, or under 5 if that zero is sharp. The strongest peak of energy loss can lie far higher. Over 8 eV ε₁ often grazes zero, so the plasmon can be many eV wide, and another zero could have counted. Its energy hasn't been tested against measurement."], "values": {"unscreened_plasma_energy_of_free_electrons_eV": 2.9, "least_unscreened_plasma_energy_over_polarisations_eV": 1.91, "polarisation_of_plasmon_and_onset": "across c", "lowest_plasmon_eV": 17.61, "interband_onset_eV": null, "reflectance_percent": {"450 nm": 56, "550 nm": 57, "633 nm": 56, "650 nm": 56}, "permittivity_at_633_nm": {"ε1": 7.8, "ε2": 27}, "interband_ε2": {"0.5 eV": 38, "0.75 eV": 34, "1 eV": 36, "1.25 eV": 34, "1.5 eV": 33, "2 eV": 26, "3 eV": 22, "5 eV": 13}, "colour_CIELAB": {"L*": 80, "a*": 0, "b*": 0, "C*": 1}, "sunlight_absorbed_by_an_opaque_piece_percent": 43, "daylight_through_a_10_nm_film_percent": 15, "width_of_hyperbolic_range_eV": 0.0, "absorption_of_a_small_sphere_in_water_um2_per_um3": {"400 to 700 nm": 9.8, "700 to 1350 nm": 3.3}, "mean_interband_ε2_from_800_to_2500_nm": 35}, "structure": {"cell": {"a": 3.796, "c": 30.21}, "sites": [["Zr", "4e", 0, 0, 0.1778], ["Zr", "4f", 0, 0.5, 0.0736], ["Ga", "2a", 0, 0, 0], ["Ge", "2b", 0, 0, 0.5], ["Ge", "2c", 0, 0.5, 0.25], ["Ge", "2d", 0, 0.5, 0.75], ["Ge", "4e", 0, 0, 0.3471], ["Ge", "4f", 0, 0.5, 0.5934]], "relaxed_in": "r²SCAN", "starting_structure": "a calculated one, made by putting other elements into a structure from the Materials Project or the Crystallography Open Database and relaxing it with the learned potential PET-OMat"}, "ground_state": {"method": "r²SCAN", "program": "dft", "energy_above_hull_meV_per_atom": 0, "magnetic_order": "none"}, "notes_on_the_results": {"notes": ["The free electrons' plasma energy is 2.90 eV (3.3 across c and 1.9 along c). The plasmon is given for light polarised across c, where the crystal conducts best. That polarisation's ε₁ first rises through zero at 0.59 eV, but with an ε₂ of 43 that is too damped to count as a plasmon. The lowest zero that is sharp, or has little loss, is the plasmon at 17.61 eV.", "For light polarised across c, the ε₂ of the transitions between bands is already over 1 at 0.3 eV, the lowest energy that is looked at, so no onset is given. A clear window, in which it stays under 1 just above the plasmon, is looked for only where the plasmon lies under 5 eV.", "At 633 nm, depending on the polarisation, it reflects 57% across c and 54% along c, a contrast of 3 points.", "The absorption of a small sphere of it in water has no strong, clear peak between 0.5 and 5 eV, but rises to 41 μm² per μm³ by 5 eV. The sphere's plasmon needs ε₁ near −3.5 and a small ε₂.", "From 2.58 eV to 3.00 eV, ε₁ is negative for one polarisation and positive for another, and that is the widest of several such stretches. But to count as hyperbolic it has to be larger in size than ε₂ in both, and no such range is 0.05 eV wide. Within that stretch it comes nearest at 2.79 eV, where ε is 3.0 + 23i across c and −3.5 + 26i along c."]}, "run_times": {"this_property": ["r²SCAN single point with independent-particle optics (12 atoms, 256 k-points, 128-point k-mesh for the optics, 164 bands, k·p interpolation between the k-points): 1.8 min on 4 vCPUs (AMD EPYC)."]}}